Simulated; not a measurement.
{"formula": "SrMgSn", "space_group": "P4/nmm", "property": "orbital make-up of the electronic states", "method": {"name": "r²SCAN, with Löwdin's projections of the states", "program": "our DFT code", "known_error": "In our tests on 61 crystals, our DFT code and VASP agreed within 0.05 eV on a centre and 1 point on a share nine times in ten, but another choice of orbitals often changes a share by 10 to 60% of itself, and typically moves a centre by 0.1 eV, or by 0.3 for an early metal's d and 0.7 for a metal's p."}, "notes": ["Our DFT code projects the states on free atoms' orbitals, made orthogonal by Löwdin's method, and our own script averages over energy, so counts and shares are approximate.", "A shell's centre is the mean energy of the middle 80% of its filled states, over all its element's atoms, and its marks are the means around their 10% and 90% points. Its count includes its share of the bonds, so a formally empty shell has one too.", "Energies are from the Fermi level, and states are counted down to −17 eV. A shell may have gaps between its marks, so its centre is a mean and needn't be a level. Weight in a distant band can pull a mark far out, and the centre too.", "Densities of states are of both spins, and are converged to about 5%, except beside narrow peaks and in dips. Those at the Fermi level are averaged over about 0.1 eV, so beside a steep edge they take in its tail.", "The rest of the states lies in shells that aren't named, such as most elements' outer s, or in no orbital, as between the atoms. Most metals' empty p shells aren't projected on, so their neighbours' counts and shares take in part of that weight.", "The empty d shell of Sr is projected on for the shares, and not for the counts.", "The d shell of Sr is wide enough to take in part of the neighbours' states, so its weight at the Fermi level can be too high.", "These states are calculated without spin–orbit coupling, which would split Sn 5p."], "caution": "The crystal's structure or ground state is in some doubt; see the notes after the results.", "values": {"filled_shells": {"Sn 5s": {"electrons_per_atom": 1.7, "centre_eV": -7.43, "lower_mark_eV": -8.2, "upper_mark_eV": -4.8}, "Sn 5p": {"electrons_per_atom": 4.5, "centre_eV": -2.01, "lower_mark_eV": -3.7, "upper_mark_eV": -0.8}}, "states_at_the_fermi_level_per_eV_per_atom": 0.04, "mean_states_per_eV_per_atom_in_ranges_from_the_fermi_level": {"−1.5 to 0 eV": 0.4, "−0.3 to 0 eV": 0.077, "0 to 0.3 eV": 0.05, "0 to 1.5 eV": 0.47}, "shares_at_the_fermi_level_percent": {"Sn 5p": 72, "Sr 4d": 20, "the rest": 8}, "states_at_the_fermi_level_per_eV_per_atom_of_its_element": {"Sr 4d": 0.025, "Sn 5s": 0.0, "Sn 5p": 0.086}}, "structure": {"origin_choice": 2, "cell": {"a": 4.785, "c": 7.931}, "sites": [["Sr", "2c", 0.25, 0.25, 0.3358], ["Mg", "2a", 0.75, 0.25, 0], ["Sn", "2c", 0.25, 0.25, 0.7747]], "relaxed_in": "r²SCAN", "starting_structure": "a calculated one from the Alexandria database"}, "ground_state": {"method": "r²SCAN", "program": "our DFT code", "energy_above_hull_meV_per_atom": 0, "magnetic_order": "none"}, "notes_on_the_results": {"notes": ["Within 1.5 eV of the Fermi level the density of states, per eV and atom and averaged over about 0.1 eV, is highest (1.03) at +0.85 eV. It stays above half of that from +0.68 to +1.38 eV. Within 1.5 eV of the Fermi level it is lowest (0.024) at +0.05 eV.", "The remaining notes are on the crystal's structure and ground state.", "The ground state's bands, in r²SCAN, touch or overlap only slightly, and that functional can close a real gap."]}, "run_times": {"this_property": ["Our DFT code, r²SCAN single point with density of states, 2 runs (6 atoms, 320 k-points, 1,764-point k-mesh for the density of states): 33 s each on 4 vCPUs (AMD EPYC).", "Of these, the runs added for the analysis of the shells (methods run: r²SCAN) used 2.2 vCPU-minutes.", "Of these, the runs added for the analysis of the Fermi level (methods run: r²SCAN) used 2.2 vCPU-minutes.", "A calculation may also rest on runs that weren't added for it."]}}